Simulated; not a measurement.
{"material": "amorphous Si₀.₉B₀.₁O₁.₄₂N₀.₃₅ on GaN", "family": "amorphous insulators on GaN and silicon carbide", "design": {"channel": "GaN", "host": "Si", "guest": "B", "share": 0.1, "nitrogen": 0.2}, "what": "one cell of amorphous Si₀.₉B₀.₁O₁.₄₂N₀.₃₅", "formula": "B4N16O60Si39", "method": "Quenched from the melt with the learned potential PET-MAD, which also gave the vibrations, and relaxed with its cell in r²SCAN (our DFT code). The gap with vibrations is from one snapshot, so its difference from the gap at rest is noisy. A gap is at Γ. It passes over one filled level for every 20 anions, and up to as many empty ones that are spread over fewer than ten atoms. The optical permittivity is from r²SCAN in VASP.", "check_against_measurements": {"summary": "Barriers for holes were compared with 18 photoemission values from three groups, mostly of simple oxides on GaN. A change of insulator within one group's values was 0.63 eV off, against 1.03 eV for predicting no change, but among the metal oxides alone it was hardly better than predicting no change. Barriers for electrons failed the same check (1.6 eV off, no better than no change), and oxynitrides, the interface's own dipole and the other properties are unchecked.", "properties": {"barrier for holes": {"bar": "missed, with an error in a change of 0.63 eV, where 0.5 was allowed and predicting no change gives 1.03", "least_change_taken_as_resolved": "0.65 eV"}}, "failed": {"barrier for electrons": "an error in a change of 1.63 eV, against a bar of 0.50 and 1.60 for predicting no change"}}, "known_limit": "Against 12 measured cases on GaN and SiC, ten of this method's conduction edges were within about 0.8 eV, as often high as low. MgO's was about 3 eV too low, and that of an oxide of Al and Ti 1.5 eV too high. So a change in the barrier for electrons between insulators was no better than predicting none.", "caveats": ["By our own rule, a cell is partly crystallised if its cations' strongest Bragg peak is over half a perfect crystal's. Glassy ones have 0.15 to 0.4 of it, and some lie between.", "The hybrid's gaps of these glasses can miss those of real films by about 2 eV either way. Silica's is 9.9 eV against a measured 8.9 (Afanas'ev and Stesmans, 2000), and MgO's barriers on GaN are 2.3 eV for holes and 0.1 for electrons, against a measured 1.2 and 2.8 (Supardan and colleagues, 2019)."], "quench_ps": 13.8, "partly_crystallised": false, "density_g_cm3": 2.388, "optical_permittivity_zz": 2.453, "gap_ev": {"r2scan": 4.679, "hse06": 5.623, "dielectric_dependent_pbe0": 7.862, "dielectric_dependent_pbe0_with_vibrations": 7.46}, "cations": {"B": {"anions_around": 2.75, "median_bond_angstrom": 1.367}, "Si": {"anions_around": 3.974, "median_bond_angstrom": 1.632}}, "largest_force_left_ev_angstrom": 0.045, "structure_from_learned_potential": {"lattice_angstrom": [[11.722, 0.0, 0.0], [0.0, 11.722, 0.0], [0.0, 0.0, 11.722]], "sites_fractional": [["N", 0.5029, 0.1908, 0.5963], ["O", 0.5926, 0.6229, 0.8325], ["N", 0.452, 0.0276, 0.3505], ["O", 0.2039, 0.6777, 0.0594], ["N", 0.3369, 0.5985, 0.4797], ["O", 0.5419, 0.9026, 0.1676], ["O", 0.0267, 0.769, 0.9462], ["Si", 0.8935, 0.404, 0.5099], ["O", 0.8048, 0.5766, 0.271], ["O", 0.1711, 0.0159, 0.9903], ["O", 0.9759, 0.5696, 0.7416], ["N", 0.4609, 0.7742, 0.4126], ["O", 0.3386, 0.4325, 0.8932], ["N", 0.6709, 0.511, 0.0232], ["Si", 0.2767, 0.9818, 0.9099], ["O", 0.6219, 0.7239, 0.0407], ["Si", 0.3732, 0.2454, 0.5796], ["Si", 0.2226, 0.897, 0.5464], ["O", 0.8399, 0.5291, 0.4903], ["O", 0.9188, 0.9213, 0.481], ["N", 0.2144, 0.8938, 0.1559], ["Si", 0.3228, 0.1049, 0.3664], ["Si", 0.1698, 0.8986, 0.3068], ["Si", 0.91, 0.5563, 0.866], ["Si", 0.9186, 0.8555, 0.3609], ["O", 0.4865, 0.3736, 0.0573], ["Si", 0.535, 0.0282, 0.2274], ["O", 0.9466, 0.1368, 0.5333], ["O", 0.8568, 0.8833, 0.0315], ["Si", 0.8623, 0.0183, 0.9906], ["Si", 0.1055, 0.5509, 0.7964], ["Si", 0.0722, 0.655, 0.0186], ["O", 0.0357, 0.8797, 0.2919], ["O", 0.0162, 0.2483, 0.0332], ["Si", 0.8556, 0.0726, 0.787], ["O", 0.0022, 0.2647, 0.2497], ["B", 0.1582, 0.9967, 0.1051], ["O", 0.895, 0.3696, 0.643], ["O", 0.5622, 0.6786, 0.6144], ["N", 0.9574, 0.0809, 0.8949], ["Si", 0.8987, 0.7562, 0.0044], ["O", 0.714, 0.1264, 0.5036], ["Si", 0.7842, 0.42, 0.0084], ["N", 0.758, 0.0205, 0.8832], ["O", 0.8336, 0.4395, 0.88], ["B", 0.3895, 0.688, 0.4403], ["O", 0.1624, 0.2148, 0.8711], ["O", 0.8618, 0.1144, 0.3359], ["N", 0.8174, 0.6646, 0.9181], ["Si", 0.4609, 0.1147, 0.998], ["Si", 0.0539, 0.3777, 0.3153], ["O", 0.5911, 0.9075, 0.9445], ["Si", 0.8, 0.0376, 0.2412], ["B", 0.6391, 0.0097, 0.9122], ["O", 0.1877, 0.6608, 0.8041], ["O", 0.4085, 0.3949, 0.2886], ["N", 0.5935, 0.9033, 0.5227], ["O", 0.3529, 0.3707, 0.5219], ["Si", 0.2743, 0.759, 0.7748], ["O", 0.9814, 0.2945, 0.8064], ["O", 0.1895, 0.3716, 0.3125], ["Si", 0.3223, 0.423, 0.7529], ["Si", 0.6708, 0.6329, 0.948], ["O", 0.2286, 0.8231, 0.6644], ["O", 0.1142, 0.9818, 0.572], ["O", 0.2008, 0.8259, 0.4243], ["O", 0.9096, 0.9882, 0.6908], ["Si", 0.9122, 0.5516, 0.1873], ["Si", 0.8059, 0.6289, 0.4002], ["O", 0.2764, 0.3566, 0.1065], ["O", 0.6898, 0.6921, 0.4353], ["O", 0.6151, 0.425, 0.2385], ["O", 0.261, 0.8414, 0.8994], ["O", 0.2884, 0.0539, 0.7947], ["Si", 0.2978, 0.3301, 0.2421], ["O", 0.2136, 0.0223, 0.3463], ["Si", 0.8362, 0.1722, 0.4566], ["O", 0.1871, 0.4594, 0.735], ["Si", 0.5912, 0.1838, 0.4939], ["O", 0.49, 0.1203, 0.1323], ["O", 0.3903, 0.994, 0.985], ["Si", 0.3649, 0.3487, 0.0004], ["O", 0.5749, 0.2612, 0.3809], ["O", 0.3161, 0.1948, 0.2617], ["O", 0.3496, 0.9483, 0.5329], ["Si", 0.4155, 0.4932, 0.5332], ["O", 0.0182, 0.4978, 0.2567], ["Si", 0.6098, 0.4061, 0.1022], ["O", 0.7094, 0.3123, 0.058], ["N", 0.9586, 0.6697, 0.1139], ["Si", 0.2739, 0.7956, 0.0603], ["N", 0.0467, 0.5405, 0.933], ["Si", 0.2885, 0.1929, 0.8243], ["O", 0.8161, 0.308, 0.4462], ["O", 0.8821, 0.4493, 0.0992], ["N", 0.3225, 0.2787, 0.7156], ["N", 0.8694, 0.0884, 0.1207], ["O", 0.8201, 0.9044, 0.2762], ["O", 0.0164, 0.3881, 0.4481], ["O", 0.4084, 0.7764, 0.0517], ["Si", 0.0301, 0.2068, 0.9022], ["Si", 0.5386, 0.8325, 0.0496], ["Si", 0.9771, 0.0058, 0.5709], ["Si", 0.5895, 0.7623, 0.5026], ["O", 0.3009, 0.1667, 0.4881], ["B", 0.8993, 0.2871, 0.7244], ["O", 0.6659, 0.0641, 0.248], ["N", 0.4261, 0.5074, 0.6855], ["Si", 0.4676, 0.92, 0.4586], ["O", 0.5747, 0.1066, 0.9202], ["O", 0.907, 0.7232, 0.3925], ["O", 0.8254, 0.1953, 0.7269], ["Si", 0.993, 0.1723, 0.1467], ["Si", 0.5, 0.6308, 0.7276], ["O", 0.4058, 0.7253, 0.7735], ["N", 0.3728, 0.2146, 0.9439], ["Si", 0.5338, 0.3899, 0.3451], ["O", 0.5355, 0.4716, 0.4571], ["O", 0.0931, 0.073, 0.163]]}, "structure_after_r2scan": {"lattice_angstrom": [[11.829, 0.121, 0.151], [0.121, 11.902, -0.011], [0.151, -0.011, 11.474]], "sites_fractional": [["N", 0.4948, 0.1836, 0.5957], ["O", 0.5964, 0.6214, 0.8294], ["N", 0.4452, 0.0257, 0.3469], ["O", 0.2038, 0.6834, 0.0574], ["N", 0.3459, 0.5955, 0.471], ["O", 0.5416, 0.9004, 0.1673], ["O", 0.0255, 0.7711, 0.9446], ["Si", 0.8879, 0.4066, 0.5133], ["O", 0.807, 0.577, 0.2725], ["O", 0.1658, 0.0156, 0.9886], ["O", 0.9846, 0.5742, 0.7351], ["N", 0.4572, 0.7785, 0.4174], ["O", 0.3397, 0.4328, 0.8933], ["N", 0.6735, 0.5105, 0.0188], ["Si", 0.275, 0.9844, 0.9086], ["O", 0.6212, 0.7228, 0.0393], ["Si", 0.3698, 0.246, 0.5768], ["Si", 0.223, 0.9012, 0.5485], ["O", 0.8328, 0.5304, 0.4942], ["O", 0.9228, 0.9211, 0.4844], ["N", 0.2145, 0.8965, 0.1556], ["Si", 0.3174, 0.1029, 0.3642], ["Si", 0.1703, 0.8995, 0.3084], ["Si", 0.9162, 0.5611, 0.8624], ["Si", 0.9207, 0.8523, 0.3644], ["O", 0.4941, 0.3672, 0.0461], ["Si", 0.5341, 0.0253, 0.2255], ["O", 0.9484, 0.1374, 0.5334], ["O", 0.8538, 0.8827, 0.0328], ["Si", 0.8612, 0.0166, 0.9934], ["Si", 0.1114, 0.5567, 0.792], ["Si", 0.0739, 0.6597, 0.0176], ["O", 0.0392, 0.8725, 0.2947], ["O", 0.0105, 0.2447, 0.037], ["Si", 0.8508, 0.0779, 0.7904], ["O", 0.0013, 0.2624, 0.2567], ["B", 0.1546, 0.9965, 0.1062], ["O", 0.8872, 0.3731, 0.6489], ["O", 0.5601, 0.681, 0.6127], ["N", 0.9534, 0.0824, 0.8955], ["Si", 0.8979, 0.7567, 0.0055], ["O", 0.7169, 0.1313, 0.5192], ["Si", 0.7904, 0.4243, 0.003], ["N", 0.7562, 0.0226, 0.8886], ["O", 0.8431, 0.446, 0.8731], ["B", 0.3911, 0.689, 0.4384], ["O", 0.16, 0.2132, 0.8739], ["O", 0.8544, 0.1146, 0.3405], ["N", 0.82, 0.6657, 0.9181], ["Si", 0.4577, 0.1123, 0.9934], ["Si", 0.0534, 0.3758, 0.3164], ["O", 0.5901, 0.9064, 0.9417], ["Si", 0.798, 0.0343, 0.2473], ["B", 0.6368, 0.0074, 0.9091], ["O", 0.1893, 0.6656, 0.8028], ["O", 0.412, 0.3769, 0.2916], ["N", 0.5887, 0.9062, 0.5205], ["O", 0.356, 0.3723, 0.5224], ["Si", 0.2772, 0.7595, 0.7762], ["O", 0.9818, 0.2897, 0.8043], ["O", 0.1886, 0.368, 0.3163], ["Si", 0.3261, 0.4236, 0.7508], ["Si", 0.6738, 0.6324, 0.9456], ["O", 0.235, 0.8263, 0.6662], ["O", 0.1123, 0.9821, 0.5786], ["O", 0.2054, 0.828, 0.4266], ["O", 0.9034, 0.9925, 0.692], ["Si", 0.9152, 0.5516, 0.1862], ["Si", 0.804, 0.6312, 0.4027], ["O", 0.2832, 0.3617, 0.109], ["O", 0.6873, 0.6966, 0.4325], ["O", 0.6159, 0.4156, 0.2314], ["O", 0.2631, 0.8442, 0.901], ["O", 0.2892, 0.0571, 0.7925], ["Si", 0.2982, 0.3246, 0.2444], ["O", 0.2085, 0.0225, 0.3505], ["Si", 0.8359, 0.1754, 0.4633], ["O", 0.1948, 0.4666, 0.7294], ["Si", 0.5934, 0.1829, 0.5003], ["O", 0.4954, 0.1172, 0.1275], ["O", 0.3853, 0.9959, 0.9855], ["Si", 0.3698, 0.3479, 0.9986], ["O", 0.5847, 0.2551, 0.3815], ["O", 0.3089, 0.1892, 0.255], ["O", 0.3456, 0.9566, 0.5349], ["Si", 0.4199, 0.4912, 0.5294], ["O", 0.0198, 0.493, 0.2527], ["Si", 0.6138, 0.402, 0.0916], ["O", 0.7193, 0.3144, 0.0456], ["N", 0.9588, 0.6707, 0.1153], ["Si", 0.2747, 0.7977, 0.0585], ["N", 0.0506, 0.5465, 0.9306], ["Si", 0.2862, 0.1942, 0.825], ["O", 0.8161, 0.3092, 0.4498], ["O", 0.8838, 0.4536, 0.0954], ["N", 0.3199, 0.2812, 0.7158], ["N", 0.8688, 0.0851, 0.1257], ["O", 0.8232, 0.9038, 0.2821], ["O", 0.0118, 0.3914, 0.4515], ["O", 0.4087, 0.7776, 0.051], ["Si", 0.0277, 0.2037, 0.9032], ["Si", 0.5379, 0.8308, 0.0477], ["Si", 0.9766, 0.0075, 0.5725], ["Si", 0.586, 0.7671, 0.5018], ["O", 0.2965, 0.1722, 0.485], ["B", 0.8954, 0.2889, 0.7286], ["O", 0.6635, 0.0552, 0.2511], ["N", 0.4315, 0.5062, 0.6839], ["Si", 0.4636, 0.9233, 0.4591], ["O", 0.5671, 0.1003, 0.9067], ["O", 0.9045, 0.7227, 0.3982], ["O", 0.8209, 0.2008, 0.7335], ["Si", 0.9885, 0.1693, 0.1528], ["Si", 0.5018, 0.6278, 0.7276], ["O", 0.4059, 0.7195, 0.7788], ["N", 0.3704, 0.2144, 0.9443], ["Si", 0.5378, 0.3795, 0.3418], ["O", 0.5397, 0.4638, 0.4531], ["O", 0.0885, 0.0708, 0.1683]]}, "run_times": ["r²SCAN and HSE06 on the channel's crystal in our DFT code (4 atoms): 11 s on 16 vCPUs (Intel Xeon).", "melt, quench and vibrations of the glass with PET-MAD, 6 runs (119 atoms): 2,211 to 2,917 s each on 4 vCPUs (AMD EPYC).", "r²SCAN relaxation of the glass in our DFT code, 6 runs (119 atoms): 170 to 788 s each on 16 vCPUs (Intel Xeon).", "levels of the glass in our DFT code, once with HSE06 and twice with dielectric-dependent PBE0, 6 runs (119 atoms): 222 to 330 s each on 16 vCPUs (AMD EPYC, Intel Xeon).", "melt and quench of the insulator on the channel with PET-MAD, 10 runs (312 atoms): 1,081 to 2,598 s each on 16 vCPUs (AMD EPYC, Intel Xeon).", "r²SCAN relaxation of the stack in our DFT code, 10 runs (402 atoms): 479 to 1,534 s each on 16 vCPUs (AMD EPYC, Intel Xeon)."]}